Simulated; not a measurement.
{"formula": "V2ZnAl", "space_group": "P4/mmm", "property": "electric field gradients and quadrupole couplings", "method": {"name": "r²SCAN", "program": "dft", "known_error": "In our tests on 74 crystals, none a known magnet or with a U, 83 quadrupole couplings lay typically 10% from the measured ones, but small ones can be far off, and in four salts with nearly degenerate d orbitals Fe's Mössbauer splittings were mostly 1.6 to 3 times too large."}, "notes": ["The gradients are for atoms at rest. Vzz is the tensor's principal value of largest size. A coupling is the size of eQVzz/h, for the isotope's tabulated quadrupole moment Q (Stone, IAEA, INDC(NDS)-0833, 2021).", "The gradients are those of the magnetic state, whose order, uneven filling of the orbitals or slight distortion can give a site a gradient or an asymmetry that the structure's symmetry forbids. Where it makes a site's atoms differ, the largest is given. An NQR line leaves out the hyperfine field of that order, which would split it.", "The remaining notes are on the crystal's structure and ground state.", "r²SCAN can give a metal moments that are too large, or that the real one lacks, and can choose the wrong order.", "r²SCAN's large moments on V made several metals' volumes over 5% too large in our tests."], "caution": "Some of these results are doubtful; see the notes after them.", "structure": {"cell": {"a": 2.666, "c": 8.027}, "sites": [["V", "2g", 0, 0, 0.2525], ["Zn", "1c", 0.5, 0.5, 0], ["Al", "1d", 0.5, 0.5, 0.5]], "relaxed_in": "r²SCAN", "starting_structure": "a calculated one from the Alexandria database"}, "values": {"sites": {"V": {"Vzz_1e21_V_per_m2": 0.23, "asymmetry": 0.0, "isotope": "51V", "quadrupole_coupling_size_MHz": 0.284, "highest_NQR_line_MHz": 0.061}, "Zn": {"Vzz_1e21_V_per_m2": -5.95, "asymmetry": 0.0, "isotope": "67Zn", "quadrupole_coupling_size_MHz": 17.6, "highest_NQR_line_MHz": 5.27}, "Al": {"Vzz_1e21_V_per_m2": -2.45, "asymmetry": 0.0, "Vzz_axis": "along c", "isotope": "27Al", "quadrupole_coupling_size_MHz": 8.7, "highest_NQR_line_MHz": 2.61}}}, "ground_state": {"method": "r²SCAN", "program": "dft", "energy_above_hull_meV_per_atom": 0, "magnetic_order": "antiferromagnetic"}, "notes_on_the_results": {"notes": ["By Löwdin's projections, Al's p orbital along the axis of Vzz holds 1.04 electrons, and the two across it 0.76 each on average. These counts move charge from anions to cations, so they compare only between sites with like neighbours, and to about 0.03 electron. In our tests such counts followed large changes of a gradient, but not always those of about 10%.", "At V and Zn, a coarser mesh of k-points may change the gradient by up to a quarter, or by 0.04 × 10²¹ V/m² where it is small."]}, "run_times": {"this_property": ["r²SCAN single point with electric field gradients, 2 runs (8 atoms, spin-polarised): 8 s (1,620 k-points) and 28 s (3,388 k-points) on 16 vCPUs.", "r²SCAN single point (8 atoms, 768 k-points, spin-polarised): 24 s on 4 vCPUs (AMD EPYC).", "Together these used 11 vCPU-minutes."]}}